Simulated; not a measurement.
{"formula": "CoGe13Si17P", "space_group": "P1", "property": "magnetic ordering temperature, exchange couplings and magnons", "method": {"name": "r²SCAN linear response, with a classical Monte Carlo", "program": "The DFT code and UppASD 6.0.2"}, "notes": ["These values belong to the calculated collinear order, which may well not be the real one, and another order would have others.", "The spins are turned slightly, with all the electrons free to relax, and the energy is mapped on E = −Σ J e·e over pairs of unit vectors, so a positive J favours parallel spins.", "The model leaves out anisotropy, which can hold a collinear order against a small gain.", "The Curie–Weiss temperature is much rougher than an ordering temperature, and can have the wrong sign where couplings compete.", "A coupling's neighbours are the number of such pairs that an atom of its first site has, on average.", "With the same couplings, quantum spins S would have mean-field and Curie–Weiss temperatures (S + 1)/S times as large as these classical ones.", "The remaining notes are on the crystal's structure and ground state.", "r²SCAN puts the magnetic metals Cr, Fe and Co too low in energy beside many of their compounds, so one that has been made can seem unstable, most of all where that element is among its competing phases.", "r²SCAN can choose the wrong magnetic order, or give one to a crystal that really has none."], "caution": "Some of these results are doubtful; see the notes after them.", "structure": {"cell": {"a": 6.779, "b": 10.288, "c": 10.273, "alpha": 81.1, "beta": 70.92, "gamma": 83.66}, "sites": [["Co", "1a", 0.0101, 0.002, -0.002], ["Ge", "1a", 0.0252, 0.5104, 0.495], ["Ge", "1a", 0.0255, 0.3794, 0.8814], ["Ge", "1a", 0.0322, 0.1222, 0.6344], ["Ge", "1a", 0.1369, 0.191, 0.0283], ["Ge", "1a", 0.1468, 0.085, 0.3896], ["Ge", "1a", 0.1548, 0.334, 0.6412], ["Ge", "1a", 0.5229, 0.695, 0.4372], ["Ge", "1a", 0.5199, 0.1913, 0.9436], ["Ge", "1a", 0.5266, 0.5694, 0.8128], ["Ge", "1a", 0.5297, 0.0668, 0.3071], ["Ge", "1a", 0.6506, 0.1418, 0.7036], ["Ge", "1a", 0.6537, 0.2777, 0.3253], ["Ge", "1a", 0.6555, 0.653, 0.1951], ["Si", "1a", 0.0282, 0.7558, 0.7456], ["Si", "1a", 0.0264, 0.8825, 0.3655], ["Si", "1a", 0.0278, 0.265, 0.2506], ["Si", "1a", 0.033, 0.6401, 0.1167], ["Si", "1a", 0.1479, 0.7145, 0.5115], ["Si", "1a", 0.1513, 0.8467, 0.1266], ["Si", "1a", 0.1507, 0.5865, 0.8886], ["Si", "1a", 0.1539, 0.4668, 0.2583], ["Si", "1a", 0.1555, 0.9466, 0.7797], ["Si", "1a", 0.5229, 0.8286, 0.056], ["Si", "1a", 0.5227, 0.4495, 0.1835], ["Si", "1a", 0.5244, 0.9393, 0.6845], ["Si", "1a", 0.5283, 0.3195, 0.5635], ["Si", "1a", 0.6508, 0.5203, 0.5772], ["Si", "1a", 0.651, 0.3955, 0.9566], ["Si", "1a", 0.6587, 0.7754, 0.8248], ["Si", "1a", 0.6578, 0.8956, 0.4509], ["P", "1a", 0.6629, 0.017, 0.0728]], "relaxed_in": "r²SCAN", "starting_structure": "a calculated one from the Open Quantum Materials Database"}, "values": {"neel_temperature_K": null, "mean_field_temperature_K": null, "curie_weiss_temperature_K": -86, "model_keeps_the_order": false, "magnon_bandwidth_meV": null, "mean_spins_with_what_they_induce_μB": {"Co": 1.73}, "chief_couplings": [{"pair": "Co–Co", "distance_Å": 6.78, "neighbours": 2, "spins": "opposed", "J_meV": -12.1}, {"pair": "Co–Co", "distance_Å": 10.27, "neighbours": 2, "spins": "parallel", "J_meV": 0.43}, {"pair": "Co–Co", "distance_Å": 10.29, "neighbours": 2, "spins": "opposed", "J_meV": 2.7}, {"pair": "Co–Co", "distance_Å": 10.29, "neighbours": 2, "spins": "opposed", "J_meV": -1.4}, {"pair": "Co–Co", "distance_Å": 13.56, "neighbours": 2, "spins": "parallel", "J_meV": 0.9}]}, "ground_state": {"method": "r²SCAN", "program": "dft", "energy_above_hull_meV_per_atom": 88, "magnetic_order": "antiferromagnetic"}, "notes_on_the_results": {"notes": ["In this calculation it is an insulator, with a gap of 0.21 eV. That is judged on a k-mesh, between whose points so narrow a gap may close.", "All of one atom's couplings add up to: Co +23.4 meV. In such a sum each counts as positive where it favours this order. The model fades them out between 7 and 14 Å, and each sum is of the faded ones, though the chief couplings are given whole. In the model, parallel spins lie 23 meV per spin above this order, with the structure held.", "Cooled in UppASD, the model ends in another collinear order, 2.9 meV per spin below this order. That gain is 19.7% of the cooled state's energy. In that state the Co–Co pairs at 10.29 Å that are opposed in this order have a mean cosine of 0.00, and the Co–Co pairs at 11.68 Å that are parallel in this order have a mean cosine of −1.00.", "In a classical Monte Carlo (UppASD) the cooled state orders at 56 K, against 113 K in mean field. Since that state isn't the collinear order that was calculated, neither of its temperatures is given as a value. Couplings from small turns may not hold so far from the calculated order, so they suggest only that turning some spins would lower it.", "The response is on a k-mesh of 36 points, with a smearing of 0.05 eV.", "The remaining notes are on the crystal's structure and ground state.", "Calculated moments can open a gap as narrow as this crystal's in one that is really a metal, as r²SCAN's do in TaSe₂, though a real gap may also be wider."]}, "run_times": {"this_property": ["r²SCAN single point (64 atoms, 12 k-points, spin-polarised, light settings): 43 s on 16 vCPUs (Intel Xeon).", "r²SCAN single point with exchange couplings (64 atoms, 36 k-points, spin-polarised): 3.9 min on 60 vCPUs (Intel Xeon).", "UppASD, classical Heisenberg Monte Carlo temperature scan with the model's ground state (2 spins and 18 couplings per cell, supercells of some thousands of spins): 93 s on 2 vCPUs (AMD EPYC).", "Together these used 4.1 vCPU-hours."]}}